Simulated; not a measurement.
{"formula": "C14H12S6", "space_group": "C2/c", "property": "refractive index and optical absorption", "method": {"name": "r²SCAN+rVV10 by independent particles, moved to HSE06's gap, without excitons, local fields, phonons or spin–orbit coupling", "program": "dft", "known_error": "In our tests on three crystals of molecules or rare-gas atoms the refractive index was 6 to 9% too high, partly because their relaxed cells are denser than the measured ones."}, "notes": ["Local fields, which are strong in a molecule or a molecular ion, would lower the index most along its bonds, and can halve the birefringence.", "The onsets rest on HSE06's gap, which is too narrow in such crystals, and leave out excitons, which lower a real edge and so take back much of that error, or reverse it. In our two tests, that gap lay 0.3 and 0.4 eV above the measured edge of absorption.", "The remaining notes are on the crystal's structure and ground state.", "In a crystal of molecules, the gap in r²SCAN+rVV10 was typically 35 to 45% narrower than by G₀W₀ in our tests."], "values": {"refractive_index_at_long_wavelengths": 1.98, "electronic_permittivity": 3.91, "refractive_index_at_589_nm": 2.07, "refractive_index_at_589_nm_by_polarisation": {"along b": 1.67, "at 49° from c": 2.03, "at 19° from a": 2.45}, "birefringence_at_long_wavelengths": 0.629, "birefringence_at_589_nm": 0.779, "abbe_number": 11, "onset_of_direct_absorption_at_1_per_μm_eV": 3.1, "onset_above_band_gap_eV": 0.13, "onset_of_direct_absorption_at_10_per_μm_eV": 3.46, "direct_absorption_at_589_nm_per_μm": 0, "efficiency_of_an_ideal_solar_cell_0.5_μm_thick_by_direct_absorption_percent": 3.7}, "structure": {"cell": {"a": 18.719, "b": 6.896, "c": 13.466, "beta": 119.53}, "sites": [["C", "8f", 0.028, 0.2373, 0.232], ["C", "8f", 0.0722, 0.2833, 0.9016], ["C", "8f", 0.0971, 0.2628, 0.1074], ["C", "8f", 0.1224, 0.2824, 0.0284], ["C", "8f", 0.162, 0.2673, 0.2229], ["C", "8f", 0.1804, 0.202, 0.6609], ["C", "8f", 0.238, 0.2912, 0.2341], ["H", "8f", 0.0074, 0.3022, 0.8759], ["H", "8f", 0.0784, 0.1474, 0.8645], ["H", "8f", 0.0901, 0.4018, 0.8645], ["H", "8f", 0.1348, 0.131, 0.6769], ["H", "8f", 0.1578, 0.3474, 0.628], ["H", "8f", 0.184, 0.1203, 0.5939], ["S", "8f", 0.0014, 0.2211, 0.4135], ["S", "8f", 0.1345, 0.2293, 0.3281], ["S", "8f", 0.2283, 0.3075, 0.1001]], "relaxed_in": "r²SCAN+rVV10", "starting_structure": "a measured one from the Crystallography Open Database"}, "ground_state": {"method": "r²SCAN+rVV10", "program": "dft", "energy_above_hull_meV_per_atom": 170, "magnetic_order": "none"}, "notes_on_the_results": {"notes": ["Every transition is moved up by 0.82 eV, which makes the least direct gap 2.97 eV, as in HSE06. That is also its band gap.", "The transition across r²SCAN+rVV10's least direct gap, at Γ, is weak: its Kane energy 2|p|²/m is 0.07 eV, as a mean over polarisations. The first transition at that point whose mean Kane energy is 1 eV or more lies 0.47 eV higher.", "Some polarisation reaches 1 per μm at 3.00 eV, and at 3.33 eV all of them do, a spread of 0.33 eV. The first polarisation lies along b and the last at 45° from c, 90° apart.", "Up to 10 eV, the mean ε₂, smoothed by 0.1 eV, has 5 peaks, of which the lowest in energy and the most prominent are 3.9 at 3.8 eV, 2.5 at 5.4 eV, 3.0 at 6.9 eV and 3.2 at 8.6 eV.", "Sunlight (AM1.5G) offers 2.0 mA/cm² above the band gap of 2.97 eV, of which a film 500 nm thick on a mirror, with no reflection at its front, absorbs 1.5. With only the radiative loss of a perfect absorber with that gap, a film's efficiency would be 3.7%.", "The remaining notes are on the crystal's structure and ground state.", "Its volume ends 6% smaller than in the measured structure from which it began. The calculation leaves out thermal and zero-point expansion."]}, "run_times": {"this_property": ["HSE06 single point with band energies (64 atoms, 15 k-points, bands at 5 k-points): 26 s on 32 vCPUs (AMD EPYC).", "r²SCAN+rVV10 single point with independent-particle optics (64 atoms, 30 k-points, 275 bands, k·p interpolation between the k-points): 49 s on 16 vCPUs (AMD EPYC).", "r²SCAN+rVV10 single point with independent-particle optics (64 atoms, 30 k-points, 1 k-point for the optics, 86 empty bands): 56 s on 16 vCPUs (Intel Xeon).", "Together these used 42 vCPU-minutes."]}}